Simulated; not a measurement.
{"step": "AlF3* → AlF2* + F*", "face": "Al₃Ta(110)", "about": "Part of a network of reactions for the thermal atomic layer deposition of Al3Ta on itself. The slab was cut from the crystal at rev-vdW-DF2's lattice (a = 3.846, c = 8.550 Å), and is 8.1 Å thick, with its lowest 57% of atoms held and Al outermost. In rev-vdW-DF2 it had the lowest surface energy of 23 endings of 9 low-index faces that aren't polar, each in its smallest cell, at chemical potentials midway between those of the film's equilibria with its two neighbouring solids. In rev-vdW-DF2's tests of this slab with Cl, CO and an adatom, a finer k-mesh than the energies' moved an energy of adsorption by up to 0.01 eV (0.7%), a wider cell (where the site was the same) by 0.01 eV (0.6%), and more held layers by 0.04 eV (2.3%), where the percentages are of those energies' mean size.", "method": "Plane-wave PAW DFT in our DFT code. rev-vdW-DF2 made the structures and vibrations, from starts that learned potentials proposed, and r²SCAN+rVV10, optB88-vdW and RPBE are single points on those structures. optB88-vdW is close kin to rev-vdW-DF2, so their agreement shows little, and RPBE has no dispersion, so it binds large fragments too weakly. A star marks what is adsorbed. Each fragment is alone in its cell on a clean face, where a film that grows is crowded and rough. Energies are electronic, with no zero-point energy unless they say so. The slab is Al66Ta18, with its lowest 48 atoms held, in a cell of 1.40 nm² by 25 Å, with a dipole correction. Its k-mesh is 2×2 shifted for structures and 3×3 for energies, which are extrapolated from a Gaussian smearing of 0.2 eV. Each energy had a search for lower electronic states. rev-vdW-DF2's also tested for a magnet, and the other methods have spin only where it found one. Wavenumbers are with the slab held still, so by the reduced mass the stretch of a bond to one of its atoms is too low, by up to about half where that atom is much the lighter. Reactants and products are each at their lowest found, and apart, from runs that aren't among those timed here. Free molecules and solids were relaxed in rev-vdW-DF2 too, in cells and meshes of their own, and each method has one cutoff for them and the slab. Atoms count as bonded within 1.22 times the sum of their covalent radii plus 0.1 Å, and hollows of different stacking aren't told apart.", "search": "The learned potential PET-MAD began 18 scans and 40 guesses with the bonds half made, and refined the lowest, which it also tried at 24 other places. Another learned potential climbed from 32 copies of the lowest tops. DFT tried 3 of the lowest paths, and a lower one may exist. Moves between sites and conformers are taken to be faster than the step. One calculator jumped between all these structures, which is the likely cause of any warning on its trajectory's energy.", "known_errors": ["Against 15 barriers of small molecules on Ru, Rh, Ir and NiAl, derived from measurements (three are those of functionals that match molecular beams, one of them RPBE), the mean absolute error was 0.41 eV (46% of the mean size) in rev-vdW-DF2, 0.50 (55%) in r²SCAN+rVV10, 0.35 (39%) in optB88-vdW and 0.16 (18%) in RPBE. On average rev-vdW-DF2 put the 7 from the gas 0.56 eV (77%) too low, the 5 splittings on the surface 0.29 eV (31%) too low and the 3 recombinations 0.28 eV (22%) too high. In rev-vdW-DF2, 29 differences between them of over 0.2 eV (0.87 on average) were 58% off, and 86% had the right sign. So rev-vdW-DF2 missed our pass mark (0.2 eV and 25%, with differences under 50% off and 85% right in sign). RPBE met it. Trends between faces are barely tested. No measured case had a halogen, a precursor or a large ligand, or was on Mo or a silicide.", "In all 26 whole reactions that were checked against tabulated enthalpies (of metal halides, carbonyls and RuO₄), all four methods put the way from the gaseous precursor to the film too far uphill, by a mean 1.6 to 1.9 eV a molecule (47% to 57% of the mean size). Their spread doesn't show this error, and how it's shared among the steps is unknown.", "A random 162 steps were searched again on PET-MAD alone, about three times as hard and from another seed. In rev-vdW-DF2 its top was over 0.1 eV lower (about 14% of a typical barrier) in 24, and that much higher in 11. Only 10 of the lower ones were converged saddles that lead to the products, and those were at most 0.5 eV lower.", "As a test of the program alone, VASP made r²SCAN+rVV10 single points on the same structures for 1099 steps of smaller fragments without spin. Its barriers differed from our DFT code's by a mean 0.004 eV (0.6% of their mean size), and by at most 0.03."], "outcome": "The top is a saddle that was converged on DFT's forces, with a negative curvature along its mode. DFT relaxations from its two sides gave the structures before and after it. Those could stop at 0.05 eV/Å, so either may be a shelf and no true minimum.", "top_above_the_reactants_eV": {"rev-vdW-DF2": 0.74, "r²SCAN+rVV10": 0.85, "optB88-vdW": 0.76, "RPBE": 0.73, "range": "0.12 eV, 16% of their mean size (0.11 eV without RPBE)"}, "top_above_the_free_molecule_eV": {"rev-vdW-DF2": -1.65, "r²SCAN+rVV10": -1.84, "optB88-vdW": -1.65, "RPBE": -1.08, "range": "0.76 eV, 49% of their mean size (0.19 eV without RPBE)", "signs": "agree"}, "reaction_energy_eV": {"rev-vdW-DF2": 0.81, "r²SCAN+rVV10": 0.92, "optB88-vdW": 0.83, "RPBE": 0.76, "range": "0.16 eV, 19% of their mean size (0.11 eV without RPBE)", "signs": "agree"}, "rates": {"about": "By transition-state theory, at kT/h over the highest in free energy of the top and the two sides, with no tunnelling, diffusion or count of equivalent paths. Where two fragments meet, a constant is per site, and is to be multiplied by both coverages. The adsorbate's atoms vibrate harmonically on a rigid slab, with imaginary modes and those under 50 cm⁻¹ raised to that, which understates the entropy of what is loosely bound.", "°C": [200, 300, 400], "forward": {"rev-vdW-DF2_zero_point_change_to_the_top_eV": -0.03, "rev-vdW-DF2_prefactor_over_the_top_at_300_°C_per_s": "9.0e+12", "log10_rate_constant_per_s": {"rev-vdW-DF2": [5.1, 6.6, 7.6], "r²SCAN+rVV10": [3.9, 5.7, 6.8], "optB88-vdW": [4.8, 6.4, 7.5], "RPBE": [5.4, 6.8, 7.7], "range": [1.5, 1.1, 0.9], "range_without_RPBE": [1.2, 0.9, 0.8]}}, "backward": {"rev-vdW-DF2_zero_point_change_to_the_top_eV": -0.01, "rev-vdW-DF2_prefactor_over_the_top_at_300_°C_per_s": "3.0e+12", "log10_rate_constant_per_s": {"rev-vdW-DF2": [13.0, 13.1, 13.0], "r²SCAN+rVV10": [13.0, 13.1, 13.0], "optB88-vdW": [13.0, 13.1, 13.1], "RPBE": [12.9, 12.8, 12.8], "range": [0.1, 0.3, 0.3], "range_without_RPBE": [0.0, 0.0, 0.1]}}, "from_the_gas": {"about": "Of an ideal gas that is trapped at every collision, and then either leaves or takes this step, on 15 sites a nm².", "collisions_per_site_and_s_at_10_Pa": [8800.0, 8000.0, 7400.0], "log10_chance_per_collision": {"rev-vdW-DF2": [0.0, 0.0, 0.0], "r²SCAN+rVV10": [0.0, 0.0, 0.0], "optB88-vdW": [0.0, 0.0, 0.0], "RPBE": [0.0, 0.0, 0.0], "range": [0.0, 0.0, 0.0], "range_without_RPBE": [0.0, 0.0, 0.0]}}}, "in_rev-vdW-DF2": {"apart": {"AlF3*": "Al to 4 Al and 1 Ta; F to 1 Al (×2)", "AlF2*": "Al to 4 Al and 1 Ta; F to 1 Al", "F*": "F to 2 Al"}, "along_the_path": {"before": {"eV_against_the_top_on_the_structures_mesh": -0.74, "parting_Al1–F4_Å": 1.83, "bonded": "Al to 4 Al and 1 Ta; F to 1 Al (×2)"}, "top": {"eV_against_the_top_on_the_structures_mesh": 0.0, "parting_Al1–F4_Å": 2.55, "bonded": "Al to 4 Al and 1 Ta; F to 1 Al; F to 2 Al"}, "after": {"eV_against_the_top_on_the_structures_mesh": -0.07, "parting_Al1–F4_Å": 2.87, "bonded": "Al to 4 Al and 1 Ta; F to 1 Al; F to 2 Al"}}, "at_the_top": {"bonds_to_the_slab_Å": {"Al1–Ta(s)": [2.64], "Al1–Al(s)": [2.8, 2.88, 3.04, 3.07], "F2–Al(s)": [1.93], "F4–Al(s)": [1.83, 2.27]}, "own_bonds_Å": {"Al1–F2": 1.84, "Al1–F3": 1.67}, "bader_charge_e": -1.28, "bader_charges_e": {"Al1": 1.52, "F2": -0.96, "F3": -0.87, "F4": -0.97}, "work_function_eV": {"clean": 4.01, "with_it": 4.52}, "d_band_centre_of_the_bonded_atoms_when_clean_eV": 0.47, "largest_move_of_a_slab_atom_Å": 0.13, "wavenumbers_cm-1": "122i 77 97 115 138 161 210 230 324 412 482 797", "structure_Å": "Al1 0.00 0.00 1.41; F2 -1.22 -1.29 1.87; F3 0.87 0.23 2.81; F4 -0.32 2.52 1.53; Ta(s) 0.00 0.16 -1.23; Al(s) 1.39 -2.02 -0.09; Al(s) -1.42 2.38 0.09; Al(s) -1.44 -2.02 0.10; Al(s) 1.36 2.34 0.02"}}, "notes": ["No barrier was sought between the gas and its adsorbed state.", "In rev-vdW-DF2, r²SCAN+rVV10, optB88-vdW, RPBE the top lies below the reactants or the products, so the barrier is only the rise to the higher of those."], "run_times": ["a search for a fragment's poses with the learned potential PET-MAD (88 atoms): 773 s on 16 vCPUs (Intel Xeon).", "a search for a step's saddles with the learned potential PET-MAD (88 atoms): 427 s on 16 vCPUs (AMD EPYC).", "rev-vdW-DF2 search for a saddle and its ends in our DFT code, with the learned potential PET-MAD choosing the steps (88 atoms): 639 s on 16 vCPUs (Intel Xeon).", "rev-vdW-DF2 relaxation of a slab in our DFT code (84 atoms): 35 s on 16 vCPUs (AMD EPYC).", "rev-vdW-DF2 single point on a slab in our DFT code, with a search for lower electronic states, 3 runs (84 to 88 atoms): 18 to 709 s each on 16 vCPUs (AMD EPYC, Intel Xeon).", "r²SCAN+rVV10 single point on a slab in our DFT code, with a search for lower electronic states, 2 runs (84 to 88 atoms): 126 to 129 s each on 16 vCPUs (AMD EPYC).", "optB88-vdW single point on a slab in our DFT code, with a search for lower electronic states, 2 runs (84 to 88 atoms): 29 to 59 s each on 16 vCPUs (AMD EPYC).", "RPBE single point on a slab in our DFT code, with a search for lower electronic states, 2 runs (84 to 88 atoms): 28 to 38 s each on 16 vCPUs (AMD EPYC).", "searches for saddles and their ends with a learned potential, and not DFT (88 atoms): 7 s on one shared H100.", "rev-vdW-DF2 force constants of an adsorbate by finite differences in our DFT code (88 atoms): 1,029 s on 16 vCPUs (Intel Xeon)."]}